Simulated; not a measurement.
{"formula": "Rb2K3F5", "space_group": "C2/m", "property": "effective masses", "method": {"name": "r²SCAN without spin–orbit coupling or phonons, as the bare bands' conductivity masses, averaged over each edge's carriers at 300 K", "program": "The DFT code and BoltzTraP2 26.3.1", "known_error": "We have no test on bands as narrow as its holes', whose masses depend strongly on the functional, and whose real carriers often hop as small polarons, while in our tests the electrons' masses of 12 semiconductors were 8% off HSE06's."}, "notes": ["A carrier's mass is the harmonic mean over directions.", "The distance to the next band is the least at one k-point, among the states within 0.1 eV of the edge.", "A density-of-states mass gives the effective density of states at 300 K, and can lie under the conductivity mass where a band isn't parabolic.", "The remaining notes are on the crystal's structure and ground state.", "The gap of a halide in r²SCAN is typically 25 to 35% too narrow, by our tests."], "structure": {"cell": {"a": 13.678, "b": 3.78, "c": 9.846, "beta": 126.06}, "sites": [["Rb", "4i", 0.1755, 0, 0.7725], ["K", "2a", 0, 0, 0], ["K", "4i", 0.3871, 0, 0.6245], ["F", "2d", 0, 0.5, 0.5], ["F", "4i", 0.2028, 0, 0.3068], ["F", "4i", 0.4054, 0, 0.0865]], "relaxed_in": "r²SCAN", "starting_structure": "a calculated one from the Alexandria database"}, "values": {"electron_mass_mₑ": 0.55, "electron_masses_by_direction_mₑ": {"along b": 0.52, "across that direction": 0.57}, "electron_density_of_states_mass_mₑ": 0.55, "effective_density_of_conduction_states_at_300_K_per_cm3": 1e+19, "conduction_bottom_at": "Γ", "distance_to_the_next_conduction_band_eV": 1.76, "hole_mass_mₑ": 19, "hole_masses_by_direction_mₑ": {"at 8° from the normal to the ab plane": 10, "along b": 32, "at 8° from a": 39}, "hole_density_of_states_mass_mₑ": 14, "effective_density_of_valence_states_at_300_K_per_cm3": 1.3e+21, "valence_top_at": "Γ", "distance_to_the_next_valence_band_eV": 0.01}, "ground_state": {"method": "r²SCAN", "program": "dft", "energy_above_hull_meV_per_atom": 41, "magnetic_order": "none"}, "run_times": {"this_property": ["r²SCAN single point with band energies (10 atoms, 48 k-points, bands at 85 k-points): 19 s on 4 vCPUs (Intel Xeon).", "r²SCAN single point with band energies, 4 runs (10 atoms, 48 k-points): from 7 s (bands at 128 k-points) to 13 s (bands at 141 k-points) on 16 vCPUs (Intel Xeon), summing to 42 s.", "BoltzTraP2, band interpolation and Boltzmann transport (10 atoms, 10 bands, 326 irreducible k-points): 9 s on 4 vCPUs (AMD EPYC).", "Together these used 13 vCPU-minutes."]}}